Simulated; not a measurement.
{"formula": "Mg2IrAl3", "space_group": "P6_3/mmc", "property": "electric field gradients and quadrupole couplings", "method": {"name": "r²SCAN", "program": "dft", "known_error": "These runs use's own PAW data, which differ from the ground state's."}, "notes": ["The gradients are for atoms at rest. Vzz is the tensor's principal value of largest size. A coupling is the size of eQVzz/h, for the isotope's tabulated quadrupole moment Q (Stone, IAEA, INDC(NDS)-0833, 2021).", "Spin–orbit coupling is left out, which can move the gradients at and beside Ir. In our tests it moved some heavy elements' by next to nothing, and Bi's in Bi₂Se₃ by over half."], "caution": "Some of these results are doubtful; see the notes after them.", "structure": {"cell": {"a": 5.222, "c": 8.443}, "sites": [["Mg", "4f", "1/3", "2/3", 0.056], ["Ir", "2a", 0, 0, 0], ["Al", "6h", 0.8353, 0.6706, 0.25]], "relaxed_in": "r²SCAN", "starting_structure": "a calculated one from the Alexandria database"}, "values": {"sites": {"Mg": {"Vzz_1e21_V_per_m2": 0.45, "asymmetry": 0.0, "isotope": "25Mg", "quadrupole_coupling_size_MHz": 2.17, "highest_NQR_line_MHz": 0.651}, "Ir": {"Vzz_1e21_V_per_m2": -19.2, "asymmetry": 0.0, "Vzz_axis": "along c", "isotope": "191Ir", "quadrupole_coupling_size_MHz": 379, "highest_NQR_line_MHz": 189}, "Al": {"Vzz_1e21_V_per_m2": 2.65, "asymmetry": 0.56, "isotope": "27Al", "quadrupole_coupling_size_MHz": 9.4, "highest_NQR_line_MHz": 2.68}}}, "ground_state": {"method": "r²SCAN", "program": "dft", "energy_above_hull_meV_per_atom": 12, "magnetic_order": "none"}, "notes_on_the_results": {"notes": ["By Löwdin's projections in the DFT code, Ir's d orbitals hold 8.37 electrons, and dxy + dx²−y² − (dxz + dyz)/2 − dz² is +0.15, with z along the axis of Vzz. These counts move charge from anions to cations, so they compare only between sites with like neighbours, and to about 0.03 electron. A positive imbalance makes Vzz more positive, but uneven p orbitals, which aren't counted, often outweigh it.", "The gradient at Ir is less sure than the known error says.", "At Mg and Al, a coarser mesh of k-points may change the gradient by up to a quarter, or by 0.04 × 10²¹ V/m² where it is small."]}, "run_times": {"this_property": ["r²SCAN single point with electric field gradients (12 atoms, 1,152 k-points): 46 s on 4 vCPUs (Intel Xeon).", "r²SCAN single point with electric field gradients on a coarser k-mesh as a check (12 atoms, 600 k-points): 18 s on 4 vCPUs (Intel Xeon).", "r²SCAN single point (12 atoms, 600 k-points): 14 s on 4 vCPUs (AMD EPYC).", "Together these used 5.2 vCPU-minutes."]}}